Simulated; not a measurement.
{"material": "amorphous Sn₀.₉La₀.₁O₁.₉₅ on SiGe", "family": "amorphous insulators on silicon, germanium and other cubic channels", "design": {"channel": "SiGe", "host": "Sn", "guest": "La", "share": 0.1, "nitrogen": 0}, "what": "one periodic stack of amorphous Sn₀.₉La₀.₁O₁.₉₅ and SiGe(001), with two interfaces", "formula": "La4Sn38Ge44O98Si44", "method": "A stack is periodic, with two abrupt interfaces on SiGe(001), and has no native oxide, interlayer, hydrogen or fixed charge. The insulator has just enough extra anions to take the electrons of the faces' cut bonds. The channel is an unstrained, ordered cell of eight atoms, and not a random alloy. The insulator was melted and quenched between the faces by the learned potential PET-MAD, with every mass set to 25 u, under restraints that keep the channel whole, its back bonds free of anions, the anions apart and the film unpolarised. Then r²SCAN relaxed it for up to about eight steps at one k-point, with the channel's inner planes held, and lined up the two sides by the potentials at their atoms. The insulator's edges are medians over 6 cells of the glass alone, which PET-MAD quenched and r²SCAN relaxed. They are from PBE0 with 1/ε∞ of exact exchange, in one snapshot of PET-MAD's zero-point and 300 K vibrations. The channel's edges are HSE06's at r²SCAN's lattice, with the valence edge raised as spin–orbit coupling raises r²SCAN's. The code is our DFT code, but for the channel's lattice and spin–orbit shift and the glass's ε∞, which are VASP's.", "check_against_measurements": {"summary": "This method failed its check, against internal photoemission from one group on 12 channels and photoemission from seven groups on silicon. Between channels, a change in the insulator's conduction edge over the channel's valence edge was 0.68 eV off (root mean square), where 0.5 was allowed and predicting no change gives 0.70. A change of insulator was 0.69 eV off for electrons, against 0.64, and 0.87 for holes, against 0.92. Without silica, both were about twice as far off as predicting no change. Against internal photoemission, the conduction edges of insulators other than silica lay 0.5 eV too low on silicon, on average, and 0.5 eV too high on germanium. Barriers for holes were 0.7 eV too high on average, and Al₂O₃'s and HfO₂'s on silicon 0.9 to 2.3 eV too high. Nine of the alloy channels weren't compared, SiGe among them. The channel's gap, which the barrier for electrons subtracts, is unchecked, as are the density, the permittivity and the bonds.", "properties": {}}, "caveats": ["The potential feels no long-range field, and it sets where the ions near the interface end up, and so the interface's dipole. Melting eight pairs again in r²SCAN moved their mean barriers by up to 0.7 eV, and the standard errors leave that out.", "A stack has a gap if r²SCAN gives it over 0.3 eV at its one k-point. The others are averaged in, and the mean is unsound if they are the majority.", "By our own rule, a cell is partly crystallised if its cations' strongest Bragg peak is over half a perfect crystal's. Glassy ones have 0.15 to 0.4 of it, and some lie between.", "The hybrid's gaps of these glasses can miss those of real films by about 2 eV either way. Silica's is 9.9 eV against a measured 8.9 (Afanas'ev and Stesmans, 2000)."], "this_stack": {"electron_barrier_ev": -0.994, "hole_barrier_ev": 3.475, "r2scan_gap_at_one_k_point_ev": 0.055}, "mean_of_all_stacks": {"electron_barrier_ev": -0.892, "hole_barrier_ev": 3.372, "percent_with_a_gap": 50.0}, "partly_crystallised": false, "strongest_bragg_peak_of_the_cations": 0.201, "mean_atom_of_the_channel_faces": {"bonds_to_insulator_anions": 2.375, "bonds_to_insulator_cations": 0.0, "bonds_along_the_face": 0.0, "share_with_under_four_bonds": 0.0}, "largest_force_left_ev_angstrom": 0.191, "quench_ps": 15.0, "structure_from_learned_potential": {"lattice_angstrom": [[11.106, 0.0, 0.0], [0.0, 11.106, 0.0], [0.0, 0.0, 31.471]], "sites_fractional": [["Si", 0.0075, 0.9058, 0.4593], ["Ge", 0.2589, 0.2812, 0.4412], ["Si", 0.0396, 0.5328, 0.4408], ["Ge", 0.2433, 0.7437, 0.4235], ["Si", 0.504, 0.0264, 0.4455], ["Ge", 0.746, 0.2086, 0.444], ["Si", 0.4639, 0.4961, 0.4548], ["Ge", 0.7642, 0.7788, 0.4377], ["Si", 0.1191, 0.3825, 0.3952], ["Ge", 0.3744, 0.1316, 0.3986], ["Si", 0.1033, 0.8792, 0.3924], ["Ge", 0.3914, 0.6137, 0.395], ["Si", 0.6454, 0.3608, 0.3984], ["Ge", 0.8968, 0.1046, 0.3993], ["Si", 0.6071, 0.8817, 0.3989], ["Ge", 0.8847, 0.6291, 0.3981], ["Si", 0.0011, 0.2487, 0.3538], ["Ge", 0.2447, 0.0044, 0.3544], ["Si", 0.9983, 0.7473, 0.3499], ["Ge", 0.2497, 0.5003, 0.352], ["Si", 0.5036, 0.2515, 0.354], ["Ge", 0.7451, 0.0006, 0.3546], ["Si", 0.5056, 0.7487, 0.3531], ["Ge", 0.7527, 0.5016, 0.3543], ["Si", 0.1223, 0.125, 0.3088], ["Ge", 0.3778, 0.375, 0.3088], ["Si", 0.1223, 0.625, 0.3088], ["Ge", 0.3778, 0.875, 0.3088], ["Si", 0.6223, 0.125, 0.3088], ["Ge", 0.8778, 0.375, 0.3088], ["Si", 0.6223, 0.625, 0.3088], ["Ge", 0.8778, 0.875, 0.3088], ["Si", 0.0027, 0.0, 0.2647], ["Ge", 0.2472, 0.25, 0.2647], ["Si", 0.0027, 0.5, 0.2647], ["Ge", 0.2472, 0.75, 0.2647], ["Si", 0.5027, 0.0, 0.2647], ["Ge", 0.7472, 0.25, 0.2647], ["Si", 0.5027, 0.5, 0.2647], ["Ge", 0.7472, 0.75, 0.2647], ["Si", 0.1223, 0.375, 0.2206], ["Ge", 0.3778, 0.125, 0.2206], ["Si", 0.1223, 0.875, 0.2206], ["Ge", 0.3778, 0.625, 0.2206], ["Si", 0.6223, 0.375, 0.2206], ["Ge", 0.8778, 0.125, 0.2206], ["Si", 0.6223, 0.875, 0.2206], ["Ge", 0.8778, 0.625, 0.2206], ["Si", 0.0027, 0.25, 0.1764], ["Ge", 0.2472, 0.0, 0.1764], ["Si", 0.0027, 0.75, 0.1764], ["Ge", 0.2472, 0.5, 0.1764], ["Si", 0.5027, 0.25, 0.1764], ["Ge", 0.7472, 0.0, 0.1764], ["Si", 0.5027, 0.75, 0.1764], ["Ge", 0.7472, 0.5, 0.1764], ["Si", 0.1223, 0.125, 0.1323], ["Ge", 0.3778, 0.375, 0.1323], ["Si", 0.1223, 0.625, 0.1323], ["Ge", 0.3778, 0.875, 0.1323], ["Si", 0.6223, 0.125, 0.1323], ["Ge", 0.8778, 0.375, 0.1323], ["Si", 0.6223, 0.625, 0.1323], ["Ge", 0.8778, 0.875, 0.1323], ["Si", 0.0062, 0.999, 0.085], ["Ge", 0.248, 0.2442, 0.087], ["Si", 0.007, 0.4994, 0.0878], ["Ge", 0.2416, 0.7509, 0.0866], ["Si", 0.4974, 0.0094, 0.0859], ["Ge", 0.7487, 0.2452, 0.0875], ["Si", 0.5088, 0.4976, 0.0893], ["Ge", 0.7389, 0.7561, 0.0878], ["Si", 0.1185, 0.3645, 0.045], ["Ge", 0.3804, 0.1348, 0.0358], ["Si", 0.1102, 0.861, 0.037], ["Ge", 0.3871, 0.6297, 0.0494], ["Si", 0.6145, 0.363, 0.0448], ["Ge", 0.8953, 0.1402, 0.0413], ["Si", 0.6117, 0.8808, 0.0425], ["Ge", 0.8714, 0.6263, 0.0466], ["Si", 0.9687, 0.2824, 0.9764], ["Ge", 0.2645, 0.9663, 0.9928], ["Si", 0.979, 0.7913, 0.977], ["Ge", 0.2696, 0.4885, 0.0096], ["Si", 0.4237, 0.2718, 0.9722], ["Ge", 0.7742, 0.9813, 0.0036], ["Si", 0.4782, 0.7611, 0.9988], ["Ge", 0.7582, 0.479, 0.0043], ["O", 0.0211, 0.8711, 0.9372], ["O", 0.7822, 0.7048, 0.8806], ["O", 0.1637, 0.1942, 0.7796], ["O", 0.9183, 0.6737, 0.7276], ["O", 0.436, 0.0239, 0.4906], ["O", 0.3832, 0.388, 0.5789], ["O", 0.5568, 0.6851, 0.9653], ["Sn", 0.5501, 0.9851, 0.5852], ["O", 0.0673, 0.5542, 0.8104], ["O", 0.8708, 0.3075, 0.5951], ["O", 0.7162, 0.5051, 0.9484], ["O", 0.6048, 0.7626, 0.8071], ["La", 0.7063, 0.6376, 0.751], ["O", 0.2425, 0.7453, 0.5374], ["O", 0.9244, 0.4905, 0.8905], ["O", 0.7503, 0.2684, 0.495], ["Sn", 0.4595, 0.0345, 0.7551], ["O", 0.8001, 0.5444, 0.6359], ["O", 0.2242, 0.0005, 0.9356], ["O", 0.0073, 0.1086, 0.8921], ["O", 0.8614, 0.9045, 0.4512], ["Sn", 0.6716, 0.5899, 0.522], ["Sn", 0.4681, 0.2784, 0.6185], ["Sn", 0.0432, 0.5575, 0.7479], ["O", 0.4695, 0.6115, 0.8709], ["O", 0.1977, 0.5325, 0.7176], ["Sn", 0.4471, 0.782, 0.8437], ["O", 0.367, 0.3909, 0.4603], ["Sn", 0.8997, 0.9485, 0.6616], ["O", 0.4931, 0.3831, 0.6734], ["Sn", 0.916, 0.6219, 0.8442], ["O", 0.5464, 0.506, 0.7722], ["O", 0.9743, 0.3976, 0.7356], ["O", 0.1831, 0.2579, 0.489], ["O", 0.7091, 0.0354, 0.5626], ["O", 0.7161, 0.7293, 0.4887], ["O", 0.8584, 0.7715, 0.8051], ["Sn", 0.6254, 0.6388, 0.9094], ["Sn", 0.7179, 0.0657, 0.7267], ["Sn", 0.3019, 0.2793, 0.8135], ["O", 0.6353, 0.0367, 0.7852], ["La", 0.3854, 0.6266, 0.5732], ["Sn", 0.7787, 0.3876, 0.903], ["Sn", 0.7665, 0.2162, 0.555], ["O", 0.2831, 0.2798, 0.6475], ["O", 0.2889, 0.527, 0.6408], ["O", 0.0433, 0.9237, 0.7007], ["O", 0.4235, 0.1497, 0.8002], ["La", 0.1953, 0.0738, 0.6231], ["O", 0.3172, 0.4584, 0.8179], ["Sn", 0.0937, 0.1407, 0.5228], ["Sn", 0.8294, 0.103, 0.9025], ["O", 0.8278, 0.5167, 0.7998], ["Sn", 0.1459, 0.8733, 0.8926], ["O", 0.6567, 0.2972, 0.7921], ["O", 0.3424, 0.7411, 0.7123], ["O", 0.0643, 0.0341, 0.4713], ["O", 0.5509, 0.2314, 0.9525], ["O", 0.7261, 0.2338, 0.8747], ["Sn", 0.3134, 0.4118, 0.6921], ["Sn", 0.7199, 0.8523, 0.8456], ["La", 0.894, 0.301, 0.6718], ["O", 0.6101, 0.6532, 0.5773], ["O", 0.731, 0.4102, 0.7229], ["O", 0.6237, 0.2504, 0.5922], ["O", 0.4285, 0.0958, 0.6122], ["O", 0.9993, 0.9924, 0.6109], ["Sn", 0.1138, 0.0822, 0.7317], ["O", 0.5967, 0.8643, 0.6293], ["Sn", 0.5901, 0.1744, 0.8328], ["O", 0.8482, 0.8401, 0.992], ["O", 0.4544, 0.863, 0.5545], ["O", 0.3492, 0.7712, 0.6307], ["Sn", 0.8863, 0.9248, 0.5589], ["O", 0.3987, 0.4102, 0.985], ["Sn", 0.5023, 0.4722, 0.8323], ["O", 0.6259, 0.1036, 0.4504], ["O", 0.965, 0.6496, 0.9655], ["Sn", 0.275, 0.82, 0.7635], ["Sn", 0.1987, 0.6855, 0.6643], ["Sn", 0.0513, 0.1219, 0.8286], ["O", 0.8377, 0.817, 0.6251], ["O", 0.8536, 0.2544, 0.9408], ["O", 0.5008, 0.5609, 0.5002], ["O", 0.0698, 0.3517, 0.9448], ["O", 0.1405, 0.9629, 0.8394], ["O", 0.9001, 0.4035, 0.9959], ["Sn", 0.564, 0.3458, 0.7352], ["Sn", 0.072, 0.5335, 0.9323], ["O", 0.8062, 0.901, 0.7212], ["Sn", 0.3167, 0.9019, 0.5161], ["O", 0.9201, 0.1153, 0.5378], ["O", 0.3971, 0.908, 0.7985], ["O", 0.9959, 0.5148, 0.4888], ["O", 0.1428, 0.2288, 0.5775], ["Sn", 0.7081, 0.696, 0.6292], ["O", 0.1974, 0.4911, 0.8913], ["O", 0.5805, 0.0394, 0.8724], ["O", 0.8295, 0.9863, 0.8548], ["O", 0.6047, 0.6769, 0.6814], ["O", 0.0402, 0.799, 0.4913], ["O", 0.5601, 0.1645, 0.718], ["O", 0.2786, 0.9929, 0.7316], ["O", 0.047, 0.1546, 0.9753], ["O", 0.3748, 0.3291, 0.745], ["O", 0.5406, 0.9262, 0.7143], ["Sn", 0.4761, 0.8051, 0.6741], ["O", 0.3179, 0.2257, 0.9419], ["O", 0.7325, 0.0223, 0.9481], ["O", 0.9617, 0.6449, 0.5653], ["O", 0.1992, 0.5227, 0.5524], ["O", 0.6577, 0.4859, 0.8699], ["O", 0.5935, 0.4463, 0.4375], ["O", 0.3697, 0.8441, 0.9803], ["O", 0.3286, 0.6866, 0.8037], ["Sn", 0.2177, 0.6044, 0.8459], ["O", 0.2073, 0.0138, 0.5473], ["Sn", 0.5352, 0.0401, 0.936], ["O", 0.1986, 0.5846, 0.9734], ["Sn", 0.903, 0.489, 0.5878], ["Sn", 0.1567, 0.1811, 0.924], ["O", 0.1116, 0.7561, 0.7645], ["O", 0.8416, 0.1916, 0.7382], ["O", 0.9296, 0.255, 0.8233], ["Sn", 0.9547, 0.8433, 0.755], ["Sn", 0.0926, 0.646, 0.5225], ["O", 0.1579, 0.6224, 0.4515], ["O", 0.2916, 0.7724, 0.8794], ["O", 0.7869, 0.0877, 0.6659], ["O", 0.7742, 0.4638, 0.5418], ["O", 0.4677, 0.3059, 0.852], ["O", 0.0454, 0.4379, 0.626], ["O", 0.9985, 0.0157, 0.7753], ["O", 0.0743, 0.1681, 0.6796], ["Sn", 0.8392, 0.3393, 0.777], ["O", 0.3275, 0.8339, 0.4583], ["Sn", 0.2023, 0.3935, 0.5968], ["O", 0.1924, 0.2155, 0.8606], ["O", 0.5782, 0.8155, 0.8888], ["O", 0.0659, 0.7017, 0.874]]}, "structure_after_r2scan": {"lattice_angstrom": [[11.106, 0.0, 0.0], [0.0, 11.106, 0.0], [0.0, 0.0, 31.471]], "sites_fractional": [["Si", 0.014, 0.903, 0.4589], ["Ge", 0.2615, 0.2829, 0.4416], ["Si", 0.0401, 0.5314, 0.4417], ["Ge", 0.2456, 0.741, 0.4254], ["Si", 0.5055, 0.0265, 0.4455], ["Ge", 0.7431, 0.2089, 0.445], ["Si", 0.4643, 0.498, 0.4548], ["Ge", 0.7679, 0.7832, 0.4384], ["Si", 0.121, 0.3816, 0.3966], ["Ge", 0.3756, 0.1334, 0.3994], ["Si", 0.1097, 0.8757, 0.3926], ["Ge", 0.392, 0.614, 0.395], ["Si", 0.6446, 0.3627, 0.3989], ["Ge", 0.8897, 0.1116, 0.3979], ["Si", 0.6084, 0.8805, 0.4001], ["Ge", 0.8855, 0.6298, 0.3998], ["Si", 0.0034, 0.2492, 0.3539], ["Ge", 0.2474, 0.005, 0.3543], ["Si", 0.9987, 0.7469, 0.3505], ["Ge", 0.249, 0.4997, 0.352], ["Si", 0.5046, 0.2522, 0.3542], ["Ge", 0.7445, 0.9984, 0.3548], ["Si", 0.5067, 0.7496, 0.3531], ["Ge", 0.7538, 0.5014, 0.3547], ["Si", 0.1223, 0.125, 0.3088], ["Ge", 0.3778, 0.375, 0.3088], ["Si", 0.1223, 0.625, 0.3088], ["Ge", 0.3778, 0.875, 0.3088], ["Si", 0.6223, 0.125, 0.3088], ["Ge", 0.8778, 0.375, 0.3088], ["Si", 0.6223, 0.625, 0.3088], ["Ge", 0.8778, 0.875, 0.3088], ["Si", 0.0027, 0.0, 0.2647], ["Ge", 0.2472, 0.25, 0.2647], ["Si", 0.0027, 0.5, 0.2647], ["Ge", 0.2472, 0.75, 0.2647], ["Si", 0.5027, 0.0, 0.2647], ["Ge", 0.7472, 0.25, 0.2647], ["Si", 0.5027, 0.5, 0.2647], ["Ge", 0.7472, 0.75, 0.2647], ["Si", 0.1223, 0.375, 0.2206], ["Ge", 0.3778, 0.125, 0.2206], ["Si", 0.1223, 0.875, 0.2206], ["Ge", 0.3778, 0.625, 0.2206], ["Si", 0.6223, 0.375, 0.2206], ["Ge", 0.8778, 0.125, 0.2206], ["Si", 0.6223, 0.875, 0.2206], ["Ge", 0.8778, 0.625, 0.2206], ["Si", 0.0027, 0.25, 0.1764], ["Ge", 0.2472, 0.0, 0.1764], ["Si", 0.0027, 0.75, 0.1764], ["Ge", 0.2472, 0.5, 0.1764], ["Si", 0.5027, 0.25, 0.1764], ["Ge", 0.7472, 0.0, 0.1764], ["Si", 0.5027, 0.75, 0.1764], ["Ge", 0.7472, 0.5, 0.1764], ["Si", 0.1223, 0.125, 0.1323], ["Ge", 0.3778, 0.375, 0.1323], ["Si", 0.1223, 0.625, 0.1323], ["Ge", 0.3778, 0.875, 0.1323], ["Si", 0.6223, 0.125, 0.1323], ["Ge", 0.8778, 0.375, 0.1323], ["Si", 0.6223, 0.625, 0.1323], ["Ge", 0.8778, 0.875, 0.1323], ["Si", 0.0054, 0.0013, 0.0844], ["Ge", 0.2462, 0.2423, 0.0872], ["Si", 0.0081, 0.497, 0.0882], ["Ge", 0.2419, 0.7515, 0.0873], ["Si", 0.4961, 0.0084, 0.086], ["Ge", 0.7508, 0.2424, 0.0886], ["Si", 0.508, 0.4992, 0.0899], ["Ge", 0.7353, 0.7596, 0.0892], ["Si", 0.1132, 0.3579, 0.0446], ["Ge", 0.3736, 0.1274, 0.0362], ["Si", 0.1107, 0.8617, 0.0375], ["Ge", 0.3842, 0.6268, 0.0497], ["Si", 0.6318, 0.3759, 0.0483], ["Ge", 0.8881, 0.1376, 0.0403], ["Si", 0.6077, 0.8776, 0.0428], ["Ge", 0.8617, 0.6207, 0.0519], ["Si", 0.9781, 0.273, 0.9834], ["Ge", 0.264, 0.961, 0.9941], ["Si", 0.9805, 0.7904, 0.9785], ["Ge", 0.2678, 0.4802, 0.0131], ["Si", 0.4231, 0.2631, 0.9759], ["Ge", 0.7704, 0.975, 0.0061], ["Si", 0.4766, 0.7572, 0.0004], ["Ge", 0.7703, 0.4819, 0.0046], ["O", 0.0166, 0.8717, 0.9379], ["O", 0.7805, 0.6989, 0.882], ["O", 0.1613, 0.195, 0.7818], ["O", 0.9158, 0.6717, 0.7299], ["O", 0.4325, 0.0224, 0.4897], ["O", 0.3846, 0.3808, 0.5818], ["O", 0.5548, 0.6814, 0.9664], ["Sn", 0.5551, 0.0007, 0.5888], ["O", 0.0651, 0.5473, 0.8118], ["O", 0.8407, 0.3058, 0.598], ["O", 0.7145, 0.5021, 0.9505], ["O", 0.6023, 0.7577, 0.8089], ["La", 0.7044, 0.6349, 0.7528], ["O", 0.2441, 0.7441, 0.5411], ["O", 0.9214, 0.4851, 0.8935], ["O", 0.7573, 0.2626, 0.4972], ["Sn", 0.4565, 0.0333, 0.7583], ["O", 0.7973, 0.546, 0.6358], ["O", 0.2271, 0.994, 0.9367], ["O", 0.0088, 0.101, 0.8939], ["O", 0.8673, 0.9069, 0.4518], ["Sn", 0.6711, 0.5982, 0.5214], ["Sn", 0.4584, 0.2646, 0.6214], ["Sn", 0.0422, 0.5566, 0.7494], ["O", 0.4703, 0.609, 0.8733], ["O", 0.1948, 0.5338, 0.7177], ["Sn", 0.4449, 0.7797, 0.8465], ["O", 0.3683, 0.3928, 0.4616], ["Sn", 0.8939, 0.9481, 0.6644], ["O", 0.4925, 0.3739, 0.6738], ["Sn", 0.9151, 0.6158, 0.8466], ["O", 0.5451, 0.5038, 0.775], ["O", 0.9709, 0.3969, 0.738], ["O", 0.1869, 0.2584, 0.49], ["O", 0.7265, 0.017, 0.5659], ["O", 0.7213, 0.7386, 0.4905], ["O", 0.8559, 0.7689, 0.8068], ["Sn", 0.6254, 0.6341, 0.9113], ["Sn", 0.7141, 0.0632, 0.7301], ["Sn", 0.2995, 0.2785, 0.8171], ["O", 0.6332, 0.0342, 0.789], ["La", 0.3872, 0.6221, 0.5741], ["Sn", 0.7785, 0.3787, 0.9073], ["Sn", 0.77, 0.196, 0.5551], ["O", 0.2737, 0.2811, 0.6499], ["O", 0.2838, 0.5253, 0.6416], ["O", 0.0385, 0.923, 0.7033], ["O", 0.4211, 0.1519, 0.8021], ["La", 0.1901, 0.0724, 0.6248], ["O", 0.3153, 0.4571, 0.8219], ["Sn", 0.1009, 0.1373, 0.5223], ["Sn", 0.8337, 0.0965, 0.9074], ["O", 0.8241, 0.5132, 0.8026], ["Sn", 0.1428, 0.8713, 0.8935], ["O", 0.6542, 0.2943, 0.7955], ["O", 0.3427, 0.7452, 0.7137], ["O", 0.0733, 0.0302, 0.4718], ["O", 0.5536, 0.2269, 0.9571], ["O", 0.7259, 0.224, 0.879], ["Sn", 0.3128, 0.4118, 0.6932], ["Sn", 0.7194, 0.8458, 0.8469], ["La", 0.8921, 0.2984, 0.6742], ["O", 0.6107, 0.6569, 0.5777], ["O", 0.7279, 0.4078, 0.7255], ["O", 0.5959, 0.1943, 0.5861], ["O", 0.418, 0.0847, 0.6232], ["O", 0.9943, 0.9931, 0.6145], ["Sn", 0.1108, 0.0809, 0.7344], ["O", 0.5997, 0.8717, 0.6319], ["Sn", 0.5875, 0.1717, 0.8367], ["O", 0.8501, 0.8366, 0.9957], ["O", 0.4569, 0.8782, 0.5588], ["O", 0.3567, 0.7617, 0.6326], ["Sn", 0.8965, 0.9164, 0.5613], ["O", 0.3987, 0.4004, 0.9904], ["Sn", 0.5025, 0.4687, 0.8351], ["O", 0.6286, 0.1005, 0.4539], ["O", 0.9658, 0.6507, 0.9655], ["Sn", 0.2734, 0.8181, 0.7659], ["Sn", 0.2033, 0.687, 0.6656], ["Sn", 0.0513, 0.1203, 0.8309], ["O", 0.8414, 0.8131, 0.6279], ["O", 0.8572, 0.2462, 0.9454], ["O", 0.5008, 0.566, 0.5], ["O", 0.0749, 0.3364, 0.9463], ["O", 0.1441, 0.9626, 0.8405], ["O", 0.911, 0.4134, 0.99], ["Sn", 0.5617, 0.3437, 0.7379], ["Sn", 0.064, 0.5173, 0.9385], ["O", 0.8033, 0.8998, 0.7239], ["Sn", 0.3214, 0.901, 0.5185], ["O", 0.93, 0.1095, 0.5398], ["O", 0.3968, 0.9052, 0.801], ["O", 0.9991, 0.5111, 0.4902], ["O", 0.1446, 0.227, 0.5776], ["Sn", 0.7066, 0.6987, 0.63], ["O", 0.1846, 0.4937, 0.8937], ["O", 0.558, 0.0398, 0.8757], ["O", 0.8214, 0.9827, 0.8589], ["O", 0.6053, 0.6787, 0.6827], ["O", 0.0417, 0.7967, 0.4921], ["O", 0.5581, 0.1636, 0.7215], ["O", 0.2753, 0.992, 0.7348], ["O", 0.0546, 0.1417, 0.9779], ["O", 0.3732, 0.3329, 0.7466], ["O", 0.541, 0.9276, 0.7173], ["Sn", 0.4791, 0.8094, 0.6755], ["O", 0.3238, 0.2205, 0.942], ["O", 0.7306, 0.013, 0.9502], ["O", 0.9678, 0.6392, 0.567], ["O", 0.203, 0.519, 0.5527], ["O", 0.6563, 0.4779, 0.8735], ["O", 0.5944, 0.4468, 0.4387], ["O", 0.3657, 0.8373, 0.9819], ["O", 0.3253, 0.6849, 0.8062], ["Sn", 0.2121, 0.6041, 0.8483], ["O", 0.2088, 0.0111, 0.5493], ["Sn", 0.5332, 0.0383, 0.9398], ["O", 0.1955, 0.5737, 0.9762], ["Sn", 0.8956, 0.4859, 0.5874], ["Sn", 0.1595, 0.1746, 0.9267], ["O", 0.1098, 0.7538, 0.7664], ["O", 0.8386, 0.1893, 0.741], ["O", 0.928, 0.2521, 0.8259], ["Sn", 0.9527, 0.8414, 0.7573], ["Sn", 0.0957, 0.6436, 0.5229], ["O", 0.1596, 0.6199, 0.4532], ["O", 0.2895, 0.7687, 0.8821], ["O", 0.781, 0.087, 0.6689], ["O", 0.7701, 0.4697, 0.5409], ["O", 0.4656, 0.304, 0.8554], ["O", 0.0368, 0.4255, 0.6238], ["O", 0.9959, 0.0138, 0.7782], ["O", 0.0684, 0.1665, 0.6826], ["Sn", 0.837, 0.3367, 0.78], ["O", 0.33, 0.8215, 0.4627], ["Sn", 0.2002, 0.3913, 0.5972], ["O", 0.1916, 0.2125, 0.8633], ["O", 0.579, 0.8125, 0.8903], ["O", 0.062, 0.7095, 0.8703]]}, "definitions": "The barrier for holes is the channel's valence edge less the insulator's, and that for electrons is the insulator's conduction edge less the channel's. By our own rule, the glass's valence edge passes over one filled level for every 20 anions, which in oxides usually puts it 0.2 to 0.7 eV under the highest, and with nitrogen can put it further. Its conduction edge passes over up to as many empty levels that are spread over fewer than ten atoms.", "run_times": ["r²SCAN and HSE06 on the channel's crystal in our DFT code (8 atoms): 40 s on 16 vCPUs (AMD EPYC).", "melt, quench and vibrations of the glass with PET-MAD, 6 runs (109 atoms): 833 to 1,962 s each on 4 vCPUs (AMD EPYC, Intel Xeon).", "r²SCAN relaxation of the glass in our DFT code, 6 runs (109 atoms): 320 to 971 s each on 16 vCPUs (Intel Xeon).", "levels of the glass in our DFT code, once with HSE06 and twice with dielectric-dependent PBE0, 6 runs (109 atoms): 353 to 1,019 s each on 16 vCPUs (AMD EPYC, Intel Xeon).", "melt and quench of the insulator on the channel with PET-MAD, 10 runs (228 atoms): 591 to 2,009 s each on 16 vCPUs (AMD EPYC, Intel Xeon).", "r²SCAN relaxation of the stack in our DFT code, 10 runs (228 atoms): 285 to 948 s each on 16 vCPUs (AMD EPYC, Intel Xeon)."]}